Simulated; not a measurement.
{"formula": "LaYbS3", "space_group": "Cmcm", "property": "orbital make-up of the electronic states", "method": {"name": "r²SCAN, with Löwdin's projections of the states", "program": "our DFT code", "known_error": "In our tests on 61 crystals, our DFT code and VASP agreed within 0.05 eV on a centre and 1 point on a share nine times in ten, but another choice of orbitals often changes a share by 10 to 60% of itself, and typically moves a centre by 0.1 eV, or by 0.3 for an early metal's d and 0.7 for a metal's p."}, "notes": ["Our DFT code projects the states on free atoms' orbitals, made orthogonal by Löwdin's method, and our own script averages over energy, so counts and shares are approximate.", "A shell's centre is the mean energy of the middle 80% of its filled states, over all its element's atoms, and its marks are the means around their 10% and 90% points. Its count includes its share of the bonds, so a formally empty shell has one too.", "Energies are from the Fermi level, and states are counted down to −12 eV, or −17 for La 5d, Yb 5d and S 3p. A shell may have gaps between its marks, so its centre is a mean and needn't be a level. Weight in a distant band can pull a mark far out, and the centre too.", "Densities of states are of both spins, and are converged to about 5%, except beside narrow peaks and in dips. Those at the Fermi level are averaged over about 0.1 eV, so beside a steep edge they take in its tail.", "The rest of the states lies in shells that aren't named, such as most elements' outer s, or in no orbital, as between the atoms. Most metals' empty p shells aren't projected on, so their neighbours' counts and shares take in part of that weight.", "The d shells of La and Yb are wide enough to take in part of the neighbours' states, so their weight in the filled states and at the Fermi level can be too high.", "The f shell of La is empty in the free atom, so its count is mixed in from other states, and its weight in the filled states and at the Fermi level depends much on the projection.", "These states are calculated without spin–orbit coupling, which would split Yb 4f.", "The remaining notes are on the crystal's structure and ground state.", "r²SCAN binds trivalent Yb too weakly, by about 0.6 eV for each Yb atom beyond its usual error, and divalent YbCl₂ by 0.4, in our tests against measurement. It also puts Yb's filled 4f levels too high, which narrows the gap of a compound of divalent Yb or closes it.", "r²SCAN can give a metal moments that are too large, or that the real one lacks, and can choose the wrong order."], "caution": "The crystal's structure or ground state is in some doubt; see the notes after the results.", "values": {"filled_shells": {"La 5d": {"electrons_per_atom": 1.7, "centre_eV": null, "lower_mark_eV": null, "upper_mark_eV": -0.9}, "La 4f": {"electrons_per_atom": 0.2, "centre_eV": -1.43, "lower_mark_eV": -4.8, "upper_mark_eV": -0.5}, "Yb 5d": {"electrons_per_atom": 2.0, "centre_eV": null, "lower_mark_eV": null, "upper_mark_eV": -1.2}, "Yb 4f": {"electrons_per_atom": 13.3, "centre_eV": -1.6, "lower_mark_eV": -2.4, "upper_mark_eV": -0.8}, "S 3p": {"electrons_per_atom": 4.7, "centre_eV": -1.87, "lower_mark_eV": -3.2, "upper_mark_eV": -0.6}}, "states_at_the_fermi_level_per_eV_per_atom": 0.16, "mean_states_per_eV_per_atom_in_ranges_from_the_fermi_level": {"−1.5 to 0 eV": 1.47, "−0.3 to 0 eV": 0.26, "0 to 0.3 eV": 0.61, "0 to 1.5 eV": 0.13}, "shares_at_the_fermi_level_percent": {"Yb 4f": 76, "S 3p": 21, "La 5d": 1, "Yb 5d": 1, "La 4f": 1, "the rest": 1}, "states_at_the_fermi_level_per_eV_per_atom_of_its_element": {"La 5d": 0.007, "La 4f": 0.005, "Yb 5d": 0.006, "Yb 4f": 0.59, "S 3p": 0.054}}, "structure": {"cell": {"a": 3.954, "b": 12.639, "c": 9.584}, "sites": [["La", "4c", 0, 0.2535, 0.25], ["Yb", "4a", 0, 0, 0], ["S", "4c", 0, 0.9164, 0.25], ["S", "8f", 0, 0.3586, 0.5636]], "relaxed_in": "r²SCAN", "starting_structure": "a measured one from the Crystallography Open Database"}, "ground_state": {"method": "r²SCAN", "program": "our DFT code", "energy_above_hull_meV_per_atom": 52, "magnetic_order": "antiferromagnetic"}, "notes_on_the_results": {"notes": ["Part of La 5d lies far down, among the s bands, which pull its lower mark down to −11.2 eV, and can pull its centre too, which comes out at −3.07 eV, so neither is given as a value.", "Part of Yb 5d lies far down, among the s bands, which pull its lower mark down to −11.9 eV, and can pull its centre too, which comes out at −4.56 eV, so neither is given as a value.", "Within 1.5 eV of the Fermi level the density of states, per eV and atom and averaged over about 0.1 eV, is highest (2.75) at −0.90 eV. It stays above half of that from −2.33 to −0.68 eV, which reaches beyond those 1.5 eV. Unaveraged, it is under 0.002, as in a gap or a very light band, from about +0.47 to +1.57 eV.", "The remaining notes are on the crystal's structure and ground state.", "With an open 4f shell on Yb, the crystal may really have a gap: in our tests r²SCAN left none in NaYbS₂, to which HSE06 gave 2.2 eV.", "Spin–orbit coupling takes the ground state's density of states at the Fermi level from 0.16 to 0.23 per eV per atom."]}, "run_times": {"this_property": ["Our DFT code, r²SCAN single point with density of states (20 atoms, 150 k-points, 1,100-point k-mesh for the density of states, spin-polarised): 16 min on 16 vCPUs (AMD EPYC)."]}}